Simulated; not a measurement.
{"formula": "LiScF4", "space_group": "I4_1/a", "property": "phonon spectrum", "method": {"name": "harmonic phonons by finite displacements in r²SCAN", "program": "The DFT code for the forces and phonopy 4.13 for the interpolation, with our own scripts for the force constants and sums", "known_error": "In our tests of r²SCAN on insulators without moments, the highest optical frequency at Γ, without any longitudinal shift, was typically 1.3% from the measured one (91 crystals) and the entropy at 298 K 1.2% (62), with nine in ten within about 6 and 4%, but one soft polar mode was 30% too low."}, "notes": ["The force constants are from frozen waves at 10 distinct wavevectors, on a superlattice that is at least 14 Å across.", "The LO–TO splitting is from Born charges and ε∞ found by perturbation theory with r²SCAN.", "The optical frequencies at Γ are without the shift of the longitudinal modes.", "The sums over the modes are given whether or not the crystal survives to each temperature, and leave out anharmonicity and thermal expansion.", "An instability between the calculated wavevectors could be missed, as could a weak one to a uniform strain.", "The Debye temperature is that of a Debye spectrum with the same mean frequency, and can lie far from the usual one, which rests on the sound waves.", "The dispersion's lines are in the reciprocal axes of the conventional cell, and run from Γ up to the wave that doubles the primitive cell. At ζ = 0 the longitudinal modes have their shift for that direction.", "Wavevectors q are in the reciprocal axes of the conventional cell.", "The remaining notes are on the crystal's structure and ground state.", "The measured crystal that matches it was made under high pressure, and may be only metastable at normal pressure.", "The gap of a halide in r²SCAN is typically 25 to 35% too narrow, by our tests."], "values": {"has_imaginary_modes": false, "highest_frequency_cm-1": 649, "optical_frequencies_at_gamma_cm-1": [157, 157, 157, 188, 194, 196, 196, 225, 249, 256, 256, 265, 295, 298, 298, 335, 335, 350, 364, 385, 385, 388, 399, 420, 420, 438, 478, 482, 485, 486, 486, 528, 528], "highest_longitudinal_frequency_at_gamma_cm-1": 649, "frequencies_at_zone_boundary_cm-1": {"q = (1/2, 0, 1/2)": [67, 110, 118, 150, 174, 183, 193, 195, 208, 211, 229, 230, 258, 275, 277, 296, 297, 305, 317, 344, 354, 361, 370, 374, 399, 405, 409, 418, 446, 450, 493, 494, 511, 521, 562, 613], "q = (0, 0, 1)": [85, 85, 113, 113, 142, 142, 178, 178, 234, 234, 234, 234, 240, 240, 286, 286, 286, 286, 324, 324, 352, 352, 380, 380, 414, 414, 441, 441, 479, 479, 504, 504, 531, 531, 555, 555], "q = (1/2, 1/2, 0)": [98, 98, 148, 148, 167, 167, 199, 199, 217, 217, 226, 226, 249, 249, 282, 282, 300, 300, 322, 322, 332, 332, 403, 403, 418, 418, 435, 435, 449, 449, 476, 476, 529, 529, 557, 557]}, "dispersion_cm-1": {"(ζ, 0, 0)": {"ζ = 0": [0, 0, 0, 157, 157, 188, 191, 194, 196, 196, 225, 249, 256, 256, 265, 295, 298, 316, 335, 335, 350, 364, 385, 388, 399, 420, 420, 438, 443, 478, 482, 485, 486, 528, 528, 649], "ζ = 1/2": [68, 83, 122, 149, 159, 181, 204, 205, 208, 210, 221, 253, 254, 271, 277, 295, 298, 310, 318, 338, 353, 357, 375, 379, 388, 395, 413, 421, 447, 455, 487, 506, 510, 525, 547, 620], "ζ = 1": [85, 85, 113, 113, 142, 142, 178, 178, 234, 234, 234, 234, 240, 240, 286, 286, 286, 286, 324, 324, 352, 352, 380, 380, 414, 414, 441, 441, 479, 479, 504, 504, 531, 531, 555, 555]}, "(ζ, ζ, 0)": {"ζ = 0": [0, 0, 0, 157, 157, 188, 191, 194, 196, 196, 225, 249, 256, 256, 265, 295, 298, 316, 335, 335, 350, 364, 385, 388, 399, 420, 420, 438, 443, 478, 482, 485, 486, 528, 528, 649], "ζ = 1/4": [70, 84, 107, 156, 163, 164, 195, 203, 212, 215, 235, 243, 245, 263, 271, 290, 307, 310, 323, 332, 344, 344, 375, 379, 398, 415, 429, 447, 461, 468, 470, 492, 509, 509, 531, 626], "ζ = 1/2": [98, 98, 148, 148, 167, 167, 199, 199, 217, 217, 226, 226, 249, 249, 282, 282, 300, 300, 322, 322, 332, 332, 403, 403, 418, 418, 435, 435, 449, 449, 476, 476, 529, 529, 557, 557]}, "(0, 0, ζ)": {"ζ = 0": [0, 0, 0, 157, 157, 157, 188, 196, 196, 203, 225, 249, 256, 256, 295, 298, 298, 323, 335, 335, 350, 385, 385, 388, 399, 420, 420, 438, 478, 482, 485, 486, 486, 528, 528, 592], "ζ = 1/2": [54, 54, 118, 135, 135, 175, 175, 177, 187, 211, 242, 242, 251, 256, 285, 289, 289, 311, 314, 352, 352, 372, 376, 376, 402, 434, 434, 440, 461, 485, 496, 496, 518, 529, 529, 582], "ζ = 1": [85, 85, 113, 113, 142, 142, 178, 178, 234, 234, 234, 234, 240, 240, 286, 286, 286, 286, 324, 324, 352, 352, 380, 380, 414, 414, 441, 441, 479, 479, 504, 504, 531, 531, 555, 555]}}, "density_of_states": {"bin_width_cm-1": 40, "percent_of_modes": [0, 2, 5, 6, 9, 11, 9, 11, 7, 10, 8, 8, 8, 5, 2, 2, 0]}, "mean_frequency_cm-1": 322, "mean_frequency_by_element_cm-1": {"Li": 419, "Sc": 287, "F": 307}, "debye_temperature_of_the_mean_frequency_K": 618, "widest_gap_cm-1": 0, "zero_point_energy_meV_per_atom": 59.9, "vibrational_free_energy_meV_per_atom": {"50 K": 60, "100 K": 59, "200 K": 50, "298 K": 34, "600 K": -53, "1000 K": -225}, "vibrational_entropy_J_per_K_mol_atoms": {"50 K": 0.8, "100 K": 3.9, "200 K": 12.1, "298 K": 19.4, "600 K": 34.9, "1000 K": 47.1}, "isochoric_heat_capacity_J_per_K_mol_atoms": {"50 K": 2.1, "100 K": 7.5, "200 K": 16.2, "298 K": 20.1, "600 K": 23.6, "1000 K": 24.4}, "isochoric_specific_heat_at_298_K_J_per_g_K": 0.943, "mean_on_site_force_constant_N_per_m": {"Li": 78, "Sc": 266, "F": 124}, "rms_displacement_along_one_axis_at_298_K_Å": {"Li": 0.113, "Sc": 0.078, "F": 0.102}, "rms_displacement_along_one_axis_at_0_K_Å": {"Li": 0.082, "Sc": 0.042, "F": 0.061}, "rms_displacement_by_axis_at_298_K_Å": {"Li": {"c": 0.132, "perpendicular to c": 0.103}, "Sc": {"c": 0.072, "perpendicular to c": 0.082}, "F": {"c": 0.099, "perpendicular to c": 0.103}}}, "structure": {"origin_choice": 2, "cell": {"a": 4.971, "c": 10.05}, "sites": [["Li", "4a", 0, 0.25, 0.125], ["Sc", "4b", 0, 0.25, 0.625], ["F", "16f", 0.1761, 0.0379, 0.7949]], "relaxed_in": "r²SCAN", "starting_structure": "a measured one from the Crystallography Open Database"}, "ground_state": {"method": "r²SCAN", "program": "dft", "energy_above_hull_meV_per_atom": 0, "magnetic_order": "none"}, "notes_on_the_results": {"notes": ["The zone's boundary is listed only where a wave doubles the cell. The softest mode there has 66% of its kinetic energy on F and 29% on Sc, and moves the atoms mostly perpendicular to c. F moves furthest.", "The spectrum has no gap wider than 6 cm⁻¹."]}, "run_times": {"this_property": ["r²SCAN single point, 11 runs (12 atoms, 128 k-points): 7 to 13 s each on 4 vCPUs (AMD EPYC), summing to 2.1 min.", "r²SCAN single point, 87 runs: from 9 s (24 atoms, 64 k-points) to 28 s (48 atoms, 32 k-points) on 16 vCPUs (AMD EPYC), summing to 27 min.", "r²SCAN DFPT permittivity and Born charges with their ground state (12 atoms, 75 k-points, further k-points of its own for the field's response): 9 s on 16 vCPUs (AMD EPYC).", "phonopy, phonon spectrum and thermal properties from given force constants (12 atoms): 8 s on 4 vCPUs (AMD EPYC).", "phonopy, phonon density of states from given force constants (12 atoms): 5 s on 4 vCPUs (AMD EPYC).", "phonopy, phonon dispersion from given force constants (12 atoms): 2 s on 4 vCPUs (AMD EPYC).", "Together these used 7.3 vCPU-hours."]}}